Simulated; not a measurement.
{"formula": "Mg3Zn9Ga2", "space_group": "Immm", "property": "electric field gradients and quadrupole couplings", "method": {"name": "r²SCAN", "program": "dft", "known_error": "In our tests on 74 crystals, 83 quadrupole couplings of various elements lay typically 10% from the measured ones, and within 25% four times in five, though small ones can be far off."}, "notes": ["The gradients are for atoms at rest. Vzz is the tensor's principal value of largest size. A coupling is the size of eQVzz/h, for the isotope's tabulated quadrupole moment Q (Stone, IAEA, INDC(NDS)-0833, 2021). A site's number counts its element's sites in the structure's order."], "caution": "Some of these results are doubtful; see the notes after them.", "values": {"sites": {"Mg1": {"Vzz_1e21_V_per_m2": 1.04, "asymmetry": 0.53, "isotope": "25Mg", "quadrupole_coupling_size_MHz": 4.99, "highest_NQR_line_MHz": 1.42}, "Mg2": {"Vzz_1e21_V_per_m2": -0.35, "asymmetry": 0.87, "isotope": "25Mg", "quadrupole_coupling_size_MHz": 1.68, "highest_NQR_line_MHz": 0.453}, "Zn1": {"Vzz_1e21_V_per_m2": 2.87, "asymmetry": 0.27, "isotope": "67Zn", "quadrupole_coupling_size_MHz": 8.46, "highest_NQR_line_MHz": 2.5}, "Zn2": {"Vzz_1e21_V_per_m2": 1.96, "asymmetry": 0.1, "isotope": "67Zn", "quadrupole_coupling_size_MHz": 5.78, "highest_NQR_line_MHz": 1.73}, "Zn3": {"Vzz_1e21_V_per_m2": 1.98, "asymmetry": 0.78, "isotope": "67Zn", "quadrupole_coupling_size_MHz": 5.84, "highest_NQR_line_MHz": 1.6}, "Ga": {"Vzz_1e21_V_per_m2": 0.84, "asymmetry": 0.7, "Vzz_axis": "along b", "isotope": "69Ga", "quadrupole_coupling_size_MHz": 3.46, "highest_NQR_line_MHz": 1.87}}}, "structure": {"cell": {"a": 4.105, "b": 9.879, "c": 11.265}, "sites": [["Mg", "2a", 0, 0, 0], ["Mg", "4i", 0, 0, 0.2798], ["Zn", "2d", 0.5, 0, 0.5], ["Zn", "8l", 0, 0.2795, 0.1558], ["Zn", "8l", 0, 0.3746, 0.3681], ["Ga", "4h", 0, 0.1628, 0.5]], "relaxed_in": "r²SCAN", "starting_structure": "a calculated one from the Alexandria database"}, "ground_state": {"method": "r²SCAN", "program": "dft", "energy_above_hull_meV_per_atom": 72, "magnetic_order": "none"}, "notes_on_the_results": {"notes": ["At Ga, a coarser mesh of k-points changes the gradient by 24%.", "By Löwdin's projections, Ga's p orbital along the axis of Vzz holds 1.09 electrons, and the two across it 1.20 each on average. These counts move charge from anions to cations, so they compare only between sites with like neighbours, and to about 0.03 electron. In our tests an imbalance of under 0.2 electron followed the gradient poorly.", "At Mg1, Mg2, Zn1, Zn2 and Zn3, a coarser mesh of k-points may change the gradient by up to a quarter, or by 0.04 × 10²¹ V/m² where it is small.", "Where the asymmetry is near 1, Vzz's sign and axis say little."]}, "run_times": {"this_property": ["r²SCAN single point with electric field gradients, 2 runs (14 atoms): 13 s (375 k-points) and 26 s (864 k-points) on 16 vCPUs (AMD EPYC).", "r²SCAN single point (14 atoms, 375 k-points): 15 s on 16 vCPUs (AMD EPYC).", "Together these used 14 vCPU-minutes."]}}